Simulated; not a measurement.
{"formula": "Fe2TiO5", "space_group": "Cmc2_1", "property": "Bader charges", "method": {"name": "r²SCAN+U (U = 2.5 eV on Fe and 1.4 eV on Ti), with Bader's analysis of the density", "program": "our DFT code", "known_error": "In our tests on over 100 crystals, our DFT code's and VASP's mean charges of an element differed by 0.01 e in the median, and by about 0.3 e at most, in perchlorates, where our DFT code's match a calculation with all the electrons."}, "notes": ["Sites are numbered by element in the order of the structure's list, and are given only where an element's atoms differ by 0.05 e or more.", "A Bader charge is not an oxidation state: in a salt it's usually smaller, and in an alloy it also counts how the atoms share the space.", "Our own script averages the atoms' charges, and gives any maximum of the density on a bond between two like atoms of a non-metal or metalloid to those atoms.", "The remaining notes are on the crystal's structure and ground state.", "In our tests on oxides, the gap in r²SCAN with a U missed measured ones by 0.5 eV on average, and was about as often too wide as too narrow.", "r²SCAN+U can choose the wrong magnetic order, or give one to a crystal that really has none."], "caution": "The crystal's structure or ground state is in some doubt; see the notes after the results.", "values": {"mean_charges_e": {"Fe": 1.93, "Ti": 2.39, "O": -1.25}, "charges_of_unlike_sites_e": {"O1": -1.2, "O2": -1.2, "O3": -1.3, "O4": -1.28, "O5": -1.27}, "mean_basin_volumes_Å3": {"Fe": 8.0, "Ti": 7.0, "O": 13.7}}, "structure": {"cell": {"a": 3.734, "b": 9.806, "c": 9.997}, "sites": [["Fe", "4a", 0, 0.138, 0], ["Fe", "4a", 0, 0.189, 0.3184], ["Ti", "4a", 0, 0.133, 0.6289], ["O", "4a", 0, 0.0461, 0.1822], ["O", "4a", 0, 0.0494, 0.4525], ["O", "4a", 0, 0.2364, 0.8112], ["O", "4a", 0, 0.3037, 0.4971], ["O", "4a", 0, 0.3163, 0.1395]], "relaxed_in": "r²SCAN+U (U = 2.5 eV on Fe and 1.4 eV on Ti)", "starting_structure": "a calculated one from the Alexandria database"}, "ground_state": {"method": "r²SCAN+U", "program": "our DFT code", "energy_above_hull_meV_per_atom": 19, "magnetic_order": "antiferromagnetic"}, "notes_on_the_results": {"notes": ["The remaining notes are on the crystal's structure and ground state.", "In its magnetic order, a distortion shifts atoms by up to 0.01 Å, which is averaged out in the structure that is given."]}, "run_times": {"this_property": ["Our DFT code, r²SCAN+U single point with Bader charges (32 atoms, 120 k-points, spin-polarised): 2.3 min on 16 vCPUs (AMD EPYC)."]}}